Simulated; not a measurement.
{"material": "amorphous SiO₂/largely crystalline HfO₂ with an oxide layer of 75% Dy and 25% Ca", "family": "dipole layers between amorphous silica and largely crystalline hafnia", "design": {"dopant": "Ca", "codopant": "Dy", "share": 75}, "added_cations_1e14_per_cm2": {"Ca": 1.81, "Dy": 5.44}, "method": "Learned potentials made this structure. NEP89 quenched the two films, and PET-MAD relaxed them, and then, with every mass set to 25 u, melted the middle of the stack at 5000 K, held it at 3200 K for 4.5 ps, cooled it to 1400 K in 9 ps and then to 100 K, and relaxed it. r²SCAN in our DFT code at 500 eV (PAW, Γ point, dipole correction) then relaxed it for up to 12 steps, towards 0.12 eV/Å. Atoms tagged 0 stayed where the potentials put them, and those tagged 2 moved as one body. The undoped stacks' and crystalline oxides' values were calculated beforehand in our DFT code, with the same PAW files. A threshold shift is the vacuum step of a blank, which is the same stack with a layer of HfO₂, less this stack's. The learned potential is poor for open 4f shells, so it melted Y in place of Dy, and only the DFT relaxation tells the two apart. There Dy is trivalent, with its 4f electrons held in the core, so their levels are left out of the gap.", "check_against_measurements": "This method missed its check: for six elements, differences between mean shifts were 0.32 V off, where 0.25 was allowed and predicting no change gives 0.44. That supports a large change's direction, and not its size. The other quantities are unchecked. No measured shift was compared for Ca. Measured with Dy alone, in other stacks: about −0.25 V from a 1 nm cap, of which an unknown share reached the interface (Van Elshocht et al., Journal of Vacuum Science and Technology B 27, 209, 2009).", "limits": "There is no silicon channel, gate metal or fixed charge, and the layer was put at the interface by hand. The potentials have no explicit long-range electrostatics. PET-MAD's energies favour large dipoles more than r²SCAN's do, so it probably exaggerates differences between layers. The slab's free faces can set its gap. The melt's height is fixed by an assumed volume for each oxide, which the added thickness mostly repeats.", "note": "This is one small glass. Its step scatters from glass to glass by 0.6 to 1.2 V, depending on the layer, so only the mean of many is a prediction. A state's shares are as our DFT code divides it among the atoms, and another division would give other shares.", "caution": "Some of these results are doubtful; see the notes after them.", "zero_of_the_shifts": "The blank only adds HfO₂ to HfO₂, which should shift nothing, yet its vacuum step lies 0.26 ± 0.05 V from that of the stack with no layer, for an unknown cause. So the zero of these shifts is unsure by about that much, and those from the blank were mostly more negative than the measured ones.", "threshold_shift_of_all_cells_V": {"mean": -0.595, "standard_error": 0.078, "cells": 128, "mean_from_the_stack_with_no_layer": -0.33}, "r2SCAN": {"vacuum_step_hafnia_less_silica_eV": -1.151, "slab_gap_eV": 3.917, "highest_filled_state_shares": {"O": 0.94, "Si": 0.02, "Hf": 0.0, "Dy": 0.04, "Ca": 0.0}, "lowest_empty_state_shares": {"O": 0.43, "Si": 0.0, "Hf": 0.56, "Dy": 0.01, "Ca": 0.0}, "threshold_shift_V": -0.69, "largest_force_left_eV_per_angstrom": 0.423, "dopants": {"Ca": {"effective_coordination_number": 5.19, "oxygen_bond_angstrom": 2.381, "share_of_its_oxygens_on_Si": 0.82, "share_of_its_oxygens_on_Hf": 0.55}, "Dy": {"effective_coordination_number": 5.55, "oxygen_bond_angstrom": 2.265, "share_of_its_oxygens_on_Si": 0.44, "share_of_its_oxygens_on_Hf": 0.64}}, "Si_O_Si_bridges": 41, "oxygens_on_one_Si": 15, "O_O_bonds": 0}, "structure_from_the_learned_potentials": {"cell_angstrom": [10.5, 10.5, 29.0], "elements": "O Si O Si O O Si Si O Si O Si O O O O Si O O O O Si Si O O O Si O O O O O Si O O O O Si O O O O Si O O Si Si Si O O O Si O O Si O O O O O O Si Si O O O O O Si Si Si Si O Hf O O Hf O O O Hf Hf O O O Hf O Hf O Hf O O Hf O O O O Hf O O O O O Hf Hf O O Hf Hf O O Hf Hf O Hf O O Hf O O O O O O O O Hf O Hf O Hf O O O O O O Hf O O O Hf Hf Hf O Dy Ca Dy O O O Dy O O O Dy Dy Dy O Ca O O O", "tags": "0011100001111100010101111001100101010111011010111111001101100000000000111122222221121211112122221211111121212222222221211112222111221212111121111111111111111111111", "positions_angstrom": [[10.264, 2.8, 5.466], [2.263, 7.018, 7.01], [6.75, 7.16, 14.759], [9.155, 10.375, 10.652], [1.29, 6.325, 10.815], [3.798, 2.827, 8.255], [10.419, 5.594, 7.505], [8.931, 3.667, 5.974], [3.517, 6.931, 6.007], [5.572, 6.221, 14.241], [5.375, 1.62, 9.95], [3.813, 2.055, 9.697], [10.1, 5.094, 12.576], [5.524, 9.642, 10.979], [2.628, 7.058, 8.59], [5.298, 7.05, 7.831], [6.586, 6.3, 8.423], [0.358, 0.179, 10.828], [7.691, 7.498, 8.488], [9.116, 6.599, 10.677], [1.378, 5.684, 6.827], [2.37, 2.485, 12.217], [10.107, 9.451, 15.709], [9.181, 2.47, 9.928], [2.866, 0.74, 9.755], [4.754, 1.205, 6.313], [3.985, 2.627, 6.65], [7.708, 0.434, 10.022], [2.551, 0.933, 12.562], [5.816, 10.239, 8.284], [1.142, 0.468, 6.096], [5.717, 4.708, 14.846], [9.658, 3.0, 8.536], [0.88, 8.669, 15.111], [2.437, 2.69, 6.102], [5.713, 6.539, 12.612], [10.167, 6.987, 8.282], [10.425, 6.428, 11.691], [5.482, 4.184, 11.736], [8.81, 8.499, 15.739], [7.506, 3.908, 5.188], [2.229, 8.771, 10.609], [6.101, 0.096, 9.85], [3.308, 9.922, 7.406], [0.863, 2.923, 11.879], [5.055, 7.336, 6.243], [1.659, 10.188, 9.939], [9.072, 7.525, 9.329], [6.292, 5.816, 9.952], [8.837, 2.715, 12.769], [9.328, 9.019, 9.781], [5.277, 5.707, 11.253], [1.452, 8.335, 6.502], [1.031, 9.946, 8.502], [2.545, 7.157, 10.207], [3.281, 2.952, 10.939], [5.306, 8.948, 6.02], [3.874, 6.439, 10.81], [4.124, 6.528, 14.908], [5.923, 6.235, 5.378], [10.247, 4.506, 8.688], [1.723, 9.815, 7.08], [6.281, 4.722, 5.949], [6.855, 5.044, 7.438], [4.933, 3.802, 6.021], [8.547, 2.899, 7.357], [9.44, 5.187, 6.284], [0.447, 2.175, 7.95], [0.943, 2.064, 6.381], [4.836, 10.209, 6.978], [1.862, 3.394, 14.972], [10.228, 3.49, 12.88], [2.666, 4.276, 18.489], [4.015, 0.872, 16.43], [0.645, 6.796, 23.749], [0.64, 9.237, 23.81], [9.395, 2.849, 23.387], [2.391, 6.845, 21.79], [4.141, 6.794, 23.747], [2.392, 1.597, 21.806], [2.391, 8.091, 23.379], [5.829, 4.535, 19.674], [7.288, 2.967, 19.588], [9.392, 9.57, 21.997], [9.175, 4.771, 17.571], [5.894, 2.849, 23.388], [2.55, 1.434, 18.566], [5.795, 1.224, 19.616], [10.397, 9.904, 17.281], [2.609, 6.766, 19.393], [5.889, 6.849, 21.789], [0.463, 3.299, 19.518], [0.644, 5.432, 22.272], [2.392, 4.315, 21.99], [7.643, 9.238, 23.812], [0.643, 3.994, 23.806], [7.708, 0.433, 20.16], [9.392, 8.093, 23.38], [5.844, 4.49, 17.735], [4.317, 0.182, 20.202], [3.23, 6.829, 17.528], [7.257, 2.255, 15.085], [5.464, 1.65, 17.634], [8.802, 9.992, 18.668], [4.142, 0.184, 22.288], [9.115, 8.115, 19.062], [9.395, 6.845, 21.793], [2.602, 2.801, 19.863], [7.644, 0.185, 22.29], [5.894, 4.32, 21.993], [7.644, 1.552, 23.765], [2.393, 2.847, 23.388], [0.642, 0.184, 22.289], [9.396, 4.315, 21.988], [7.646, 5.432, 22.269], [0.646, 1.55, 23.765], [4.14, 9.236, 23.808], [9.233, 2.26, 19.833], [4.144, 1.55, 23.764], [0.354, 3.191, 14.394], [4.586, 2.927, 19.998], [1.71, 4.722, 15.964], [0.068, 0.436, 19.848], [5.894, 9.574, 22.0], [7.646, 3.994, 23.803], [5.893, 1.601, 21.806], [5.892, 8.092, 23.379], [4.863, 9.448, 16.035], [6.742, 8.716, 16.148], [8.973, 1.661, 18.004], [4.142, 5.431, 22.271], [2.391, 9.57, 21.997], [6.846, 7.176, 17.503], [9.393, 1.596, 21.807], [2.194, 8.647, 19.417], [7.641, 6.797, 23.743], [2.513, 10.085, 16.795], [1.543, 10.219, 18.525], [0.742, 6.077, 19.08], [9.857, 0.178, 14.66], [4.142, 3.992, 23.804], [8.054, 0.98, 13.764], [0.694, 4.566, 17.873], [8.314, 6.461, 18.48], [6.458, 1.434, 12.564], [4.001, 5.038, 16.632], [7.27, 2.819, 10.893], [1.177, 9.618, 13.053], [4.194, 5.664, 20.166], [7.531, 5.575, 20.079], [4.546, 1.22, 14.591], [2.984, 8.245, 15.645], [8.844, 10.17, 12.214], [2.641, 2.415, 15.981], [10.439, 7.741, 12.612], [4.91, 10.124, 13.073], [5.404, 2.953, 13.663], [7.398, 2.944, 17.059], [3.139, 8.968, 13.589], [8.241, 8.122, 13.305], [7.195, 10.014, 17.615], [2.832, 3.427, 13.574], [6.936, 9.808, 14.23]]}, "structure_after_r2SCAN": {"cell_angstrom": [10.5, 10.5, 29.0], "elements": "O Si O Si O O Si Si O Si O Si O O O O Si O O O O Si Si O O O Si O O O O O Si O O O O Si O O O O Si O O Si Si Si O O O Si O O Si O O O O O O Si Si O O O O O Si Si Si Si O Hf O O Hf O O O Hf Hf O O O Hf O Hf O Hf O O Hf O O O O Hf O O O O O Hf Hf O O Hf Hf O O Hf Hf O Hf O O Hf O O O O O O O O Hf O Hf O Hf O O O O O O Hf O O O Hf Hf Hf O Dy Ca Dy O O O Dy O O O Dy Dy Dy O Ca O O O", "tags": "0011100001111100010101111001100101010111011010111111001101100000000000111122222221121211112122221211111121212222222221211112222111221212111121111111111111111111111", "positions_angstrom": [[10.264, 2.8, 5.466], [2.263, 7.018, 7.01], [6.726, 7.69, 14.675], [9.159, 10.839, 10.448], [1.304, 6.532, 10.894], [3.798, 2.827, 8.255], [10.419, 5.594, 7.505], [8.931, 3.667, 5.974], [3.517, 6.931, 6.007], [5.603, 6.664, 14.194], [5.284, 1.694, 9.993], [3.747, 2.151, 9.711], [10.033, 5.569, 12.693], [5.565, 9.749, 11.007], [2.628, 7.058, 8.59], [5.298, 7.05, 7.831], [6.586, 6.3, 8.423], [0.424, 0.269, 10.796], [7.691, 7.498, 8.488], [9.165, 6.977, 10.692], [1.378, 5.684, 6.827], [2.225, 3.004, 12.089], [10.089, 9.937, 15.684], [9.305, 2.219, 9.896], [2.857, 0.819, 9.788], [4.754, 1.205, 6.313], [3.985, 2.627, 6.65], [7.572, 0.673, 9.919], [2.24, 1.514, 12.629], [5.816, 10.239, 8.284], [1.142, 0.468, 6.096], [5.766, 5.174, 14.856], [9.658, 3.0, 8.536], [0.907, 9.193, 15.156], [2.437, 2.69, 6.102], [5.801, 6.744, 12.548], [10.167, 6.987, 8.282], [10.443, 6.831, 11.732], [5.434, 4.346, 11.718], [8.868, 8.894, 15.788], [7.506, 3.908, 5.188], [2.346, 8.871, 10.533], [6.044, 0.193, 9.829], [3.308, 9.922, 7.406], [0.754, 3.533, 11.666], [5.055, 7.336, 6.243], [1.68, 10.24, 9.92], [9.093, 7.775, 9.259], [6.329, 5.824, 9.946], [8.806, 3.169, 12.653], [9.223, 9.345, 9.602], [5.305, 5.872, 11.246], [1.452, 8.335, 6.502], [1.031, 9.946, 8.502], [2.574, 7.267, 10.198], [3.197, 3.198, 10.795], [5.306, 8.948, 6.02], [3.911, 6.572, 10.791], [4.133, 7.056, 14.771], [5.923, 6.235, 5.378], [10.247, 4.506, 8.688], [1.723, 9.815, 7.08], [6.281, 4.722, 5.949], [6.855, 5.044, 7.438], [4.933, 3.802, 6.021], [8.547, 2.899, 7.357], [9.44, 5.187, 6.284], [0.447, 2.175, 7.95], [0.943, 2.064, 6.381], [4.836, 10.209, 6.978], [1.894, 4.022, 14.769], [10.188, 3.952, 12.812], [2.471, 5.222, 18.402], [4.076, 1.497, 16.293], [0.474, 7.903, 23.55], [0.468, 10.345, 23.611], [9.223, 3.957, 23.188], [2.219, 7.952, 21.591], [3.969, 7.902, 23.548], [2.22, 2.704, 21.607], [2.219, 9.198, 23.18], [5.744, 5.716, 19.422], [7.124, 4.013, 19.386], [9.22, 10.677, 21.798], [9.025, 5.475, 17.52], [5.722, 3.957, 23.189], [2.315, 2.427, 18.122], [5.662, 2.405, 19.471], [10.332, 10.684, 17.147], [2.43, 7.599, 19.085], [5.717, 7.956, 21.59], [0.383, 4.2, 19.401], [0.473, 6.539, 22.073], [2.22, 5.422, 21.792], [7.471, 10.345, 23.613], [0.471, 5.101, 23.608], [7.529, 1.478, 19.934], [9.22, 9.2, 23.181], [5.675, 5.361, 17.535], [3.937, 1.57, 19.98], [3.117, 7.507, 17.286], [7.225, 2.765, 14.964], [5.465, 2.477, 17.465], [8.722, 10.987, 18.527], [3.97, 1.291, 22.089], [9.035, 9.163, 19.075], [9.223, 7.952, 21.594], [2.548, 3.562, 19.635], [7.472, 1.293, 22.091], [5.722, 5.427, 21.794], [7.472, 2.659, 23.566], [2.221, 3.954, 23.189], [0.47, 1.291, 22.09], [9.224, 5.423, 21.79], [7.474, 6.539, 22.07], [0.474, 2.658, 23.566], [3.969, 10.343, 23.609], [9.078, 3.317, 19.603], [3.972, 2.657, 23.565], [0.414, 3.54, 14.264], [4.486, 4.092, 19.718], [1.498, 5.29, 15.765], [0.025, 1.418, 19.67], [5.722, 10.681, 21.802], [7.474, 5.102, 23.604], [5.721, 2.708, 21.607], [5.72, 9.199, 23.18], [4.894, 10.05, 16.084], [6.777, 9.267, 16.095], [8.877, 2.619, 17.814], [3.97, 6.538, 22.072], [2.22, 10.677, 21.798], [6.893, 7.893, 17.575], [9.222, 2.704, 21.608], [2.193, 9.516, 19.104], [7.469, 7.904, 23.544], [2.479, 10.883, 16.578], [1.464, 11.113, 18.305], [0.45, 7.031, 18.652], [9.798, 0.545, 14.514], [3.97, 5.1, 23.605], [8.048, 1.446, 13.68], [0.545, 5.327, 17.672], [8.538, 7.402, 18.442], [6.405, 1.813, 12.533], [3.826, 5.587, 16.461], [7.161, 2.959, 10.8], [1.091, 10.145, 13.039], [4.075, 6.76, 19.951], [7.525, 6.571, 19.93], [4.45, 1.588, 14.42], [3.03, 8.903, 15.551], [8.824, 10.707, 12.051], [3.082, 3.398, 15.703], [10.473, 8.179, 12.59], [4.994, 10.474, 13.006], [5.355, 3.372, 13.681], [7.263, 3.896, 16.798], [3.113, 9.513, 13.479], [8.272, 8.61, 13.188], [7.382, 10.825, 17.185], [2.741, 4.068, 13.314], [6.972, 10.253, 14.155]]}, "notes_on_the_results": {"known_limit": "Where our DFT code holds a lanthanide's 4f shell in the core, it uses pslibrary's PAW files with an added f projector. That projector was set by agreement with VASP, so a repeat in VASP isn't wholly independent. "}, "run_times": ["melt and quench of 2 cells with the learned potential PET-MAD, 64 runs (163 atoms): 2,611 to 8,496 s each on 4 vCPUs (AMD EPYC, Intel Xeon).", "r²SCAN relaxation in our DFT code, 128 runs (163 atoms): 133 to 1,072 s each on 16 vCPUs (AMD EPYC, Intel Xeon).", "HSE06 single point in our DFT code, 4 runs (163 atoms): 507 to 1,267 s each on 16 vCPUs (AMD EPYC, Intel Xeon)."]}